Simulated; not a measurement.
{"material": "amorphous SiO₂/largely crystalline HfO₂ with an oxide layer of 75% Tb and 25% Sc", "family": "dipole layers between amorphous silica and largely crystalline hafnia", "design": {"dopant": "Sc", "codopant": "Tb", "share": 75}, "added_cations_1e14_per_cm2": {"Sc": 1.81, "Tb": 5.44}, "method": "Learned potentials made this structure. NEP89 quenched the two films, and PET-MAD relaxed them, and then, with every mass set to 25 u, melted the middle of the stack at 5000 K, held it at 3200 K for 4.5 ps, cooled it to 1400 K in 9 ps and then to 100 K, and relaxed it. r²SCAN in our DFT code at 500 eV (PAW, Γ point, dipole correction) then relaxed it for up to 12 steps, towards 0.12 eV/Å. Atoms tagged 0 stayed where the potentials put them, and those tagged 2 moved as one body. The undoped stacks' and crystalline oxides' values were calculated beforehand in our DFT code, with the same PAW files. A threshold shift is the vacuum step of a blank, which is the same stack with a layer of HfO₂, less this stack's. The learned potential is poor for open 4f shells, so it melted Y in place of Tb, and only the DFT relaxation tells the two apart. There Tb is trivalent, with its 4f electrons held in the core, so their levels are left out of the gap.", "check_against_measurements": "This method missed its check: for six elements, differences between mean shifts were 0.32 V off, where 0.25 was allowed and predicting no change gives 0.44. That supports a large change's direction, and not its size. The other quantities are unchecked. Measured with Sc alone, in other stacks: −0.05 V for a whole film of its oxide, with fixed charge taken out (Adachi et al., ECS Transactions 11(4), 157, 2007). No measured shift was compared for Tb.", "limits": "There is no silicon channel, gate metal or fixed charge, and the layer was put at the interface by hand. The potentials have no explicit long-range electrostatics. PET-MAD's energies favour large dipoles more than r²SCAN's do, so it probably exaggerates differences between layers. The slab's free faces can set its gap. The melt's height is fixed by an assumed volume for each oxide, which the added thickness mostly repeats.", "note": "This is one small glass. Its step scatters from glass to glass by 0.6 to 1.2 V, depending on the layer, so only the mean of many is a prediction. A state's shares are as our DFT code divides it among the atoms, and another division would give other shares.", "caution": "Some of these results are doubtful; see the notes after them.", "zero_of_the_shifts": "The blank only adds HfO₂ to HfO₂, which should shift nothing, yet its vacuum step lies 0.26 ± 0.05 V from that of the stack with no layer, for an unknown cause. So the zero of these shifts is unsure by about that much, and those from the blank were mostly more negative than the measured ones. This layer's mean shift is negative from the blank and positive from the stack with no layer, so the calculation doesn't show which way it moves a threshold.", "threshold_shift_of_all_cells_V": {"mean": -0.254, "standard_error": 0.078, "cells": 127, "mean_from_the_stack_with_no_layer": 0.014}, "r2SCAN": {"vacuum_step_hafnia_less_silica_eV": -1.386, "slab_gap_eV": 4.459, "highest_filled_state_shares": {"O": 0.94, "Si": 0.0, "Hf": 0.04, "Tb": 0.01, "Sc": 0.0}, "lowest_empty_state_shares": {"O": 0.54, "Si": 0.05, "Hf": 0.2, "Tb": 0.12, "Sc": 0.08}, "threshold_shift_V": 0.652, "largest_force_left_eV_per_angstrom": 0.109, "dopants": {"Sc": {"effective_coordination_number": 4.4, "oxygen_bond_angstrom": 2.023, "share_of_its_oxygens_on_Si": 0.7, "share_of_its_oxygens_on_Hf": 0.4}, "Tb": {"effective_coordination_number": 4.93, "oxygen_bond_angstrom": 2.252, "share_of_its_oxygens_on_Si": 0.52, "share_of_its_oxygens_on_Hf": 0.56}}, "Si_O_Si_bridges": 39, "oxygens_on_one_Si": 18, "O_O_bonds": 0}, "structure_from_the_learned_potentials": {"cell_angstrom": [10.5, 10.5, 29.0], "elements": "O O Si O O O O O O O Si O O O Si Si O O Si Si O O Si Si O O Si O Si Si O Si Si Si Si Si O Si Si O Si O Si O O O O O Si O O O O O O Si O O O O O O O Si O O Si O O O O O O Hf Hf Hf O O O Hf O O O O O Hf O O O Hf Hf Hf O O O Hf O O O O O Hf O O O O O O O Hf O O O O Hf O Hf O O Hf Hf O O O Hf O O O O O Hf O Hf Hf Hf Hf O Hf O O O Hf O Hf O O Tb O Sc O O Sc O O Tb O O O O O Tb Tb Tb Tb", "tags": "10100010110100101111011010000011100011111111101011110000100000100001011122112221211122111112122221211212212122121111121221112222222111121112222111111111111111111111", "positions_angstrom": [[8.535, 8.775, 10.036], [10.096, 2.97, 6.094], [7.989, 1.028, 16.515], [10.276, 7.886, 8.217], [8.275, 9.634, 7.574], [0.673, 5.413, 7.336], [8.292, 4.758, 10.434], [6.567, 9.819, 5.429], [1.328, 6.21, 9.723], [2.189, 9.434, 12.067], [7.968, 6.648, 6.443], [4.634, 5.058, 13.184], [10.433, 0.871, 7.639], [6.603, 4.826, 8.435], [1.338, 8.875, 16.598], [10.237, 1.318, 6.084], [4.965, 2.532, 13.373], [8.193, 0.271, 12.307], [9.291, 1.399, 12.14], [1.697, 4.979, 10.686], [8.426, 7.992, 5.587], [3.677, 1.345, 10.914], [5.612, 3.827, 12.739], [3.906, 7.888, 7.993], [4.346, 7.348, 12.217], [9.047, 0.356, 5.46], [1.273, 0.52, 8.47], [5.052, 3.951, 6.614], [8.095, 9.594, 5.961], [8.754, 8.41, 8.526], [5.989, 3.903, 11.161], [5.946, 7.315, 11.798], [3.206, 2.387, 9.815], [2.573, 0.771, 5.93], [4.541, 2.48, 7.064], [5.128, 10.182, 6.094], [7.145, 0.312, 19.714], [3.48, 6.183, 12.952], [0.751, 9.706, 11.375], [2.481, 7.699, 16.783], [6.727, 4.951, 10.065], [0.798, 8.643, 15.062], [7.992, 2.921, 14.479], [2.871, 3.94, 10.302], [6.176, 8.895, 11.57], [2.347, 10.496, 7.365], [6.99, 4.071, 13.734], [4.578, 6.407, 7.844], [9.481, 3.7, 10.115], [0.298, 4.199, 10.939], [6.129, 6.388, 10.49], [9.147, 2.247, 10.76], [7.896, 7.128, 8.012], [5.435, 1.147, 6.776], [3.135, 2.264, 6.268], [9.962, 4.317, 7.056], [0.274, 0.635, 12.166], [4.354, 2.448, 8.671], [2.32, 7.533, 7.754], [6.473, 6.124, 6.086], [8.878, 5.3, 6.333], [1.109, 0.936, 5.249], [4.021, 8.582, 9.443], [0.96, 6.769, 8.23], [9.624, 3.639, 8.503], [4.681, 8.892, 6.979], [5.628, 5.337, 7.237], [1.801, 1.901, 9.13], [3.78, 10.468, 5.17], [7.382, 10.025, 16.682], [2.385, 9.446, 19.022], [0.929, 10.018, 9.768], [5.772, 5.71, 21.819], [7.027, 2.208, 23.401], [7.267, 6.134, 14.878], [6.302, 2.112, 19.638], [8.495, 5.712, 22.006], [5.772, 2.208, 21.818], [5.735, 0.459, 23.775], [3.259, 7.437, 18.67], [5.733, 7.464, 23.775], [4.564, 0.335, 20.113], [2.063, 5.526, 18.088], [9.683, 5.748, 18.139], [0.48, 3.96, 23.767], [9.611, 7.46, 22.294], [4.764, 9.083, 18.016], [7.404, 5.61, 16.89], [9.738, 3.953, 20.181], [3.541, 0.484, 18.258], [3.956, 2.025, 15.037], [7.029, 9.206, 23.401], [4.012, 0.007, 14.214], [3.247, 2.211, 22.015], [5.775, 9.205, 21.817], [9.609, 3.96, 22.293], [0.481, 0.459, 23.768], [2.095, 10.301, 16.525], [8.497, 9.209, 22.007], [4.598, 4.148, 20.227], [8.758, 3.811, 15.594], [4.359, 7.463, 22.305], [0.093, 8.685, 17.665], [8.176, 7.458, 23.824], [2.921, 3.96, 23.827], [1.811, 3.962, 20.002], [5.733, 3.962, 23.776], [4.568, 0.9, 16.544], [8.174, 3.96, 23.819], [1.772, 9.209, 23.4], [2.195, 1.955, 18.55], [0.479, 7.46, 23.768], [4.647, 7.49, 20.221], [7.102, 4.098, 19.345], [5.913, 5.761, 19.668], [1.785, 7.259, 19.967], [0.499, 2.378, 19.641], [0.523, 5.704, 21.811], [7.024, 7.505, 19.153], [1.773, 5.708, 23.399], [7.028, 5.71, 23.4], [0.879, 5.079, 15.236], [7.634, 2.102, 17.757], [4.535, 5.771, 18.224], [9.61, 0.461, 22.295], [3.244, 9.212, 22.015], [2.92, 0.461, 23.83], [3.245, 5.712, 22.013], [0.52, 2.208, 21.813], [8.176, 0.459, 23.822], [4.361, 0.461, 22.306], [10.283, 0.455, 20.028], [8.496, 4.114, 17.812], [0.55, 9.059, 19.737], [5.981, 9.233, 19.712], [4.361, 3.962, 22.304], [10.322, 3.106, 17.845], [3.334, 3.85, 18.635], [9.786, 7.504, 20.136], [0.522, 9.205, 21.813], [8.493, 2.209, 22.006], [1.774, 2.21, 23.399], [2.919, 7.46, 23.828], [0.559, 5.632, 19.651], [2.03, 1.96, 14.588], [8.986, 7.008, 15.054], [1.883, 10.364, 14.102], [2.816, 6.682, 14.309], [8.228, 8.88, 11.893], [2.147, 5.689, 12.112], [4.75, 2.309, 18.507], [2.558, 5.567, 16.083], [6.008, 7.464, 15.383], [9.523, 1.13, 16.039], [5.379, 9.469, 15.829], [7.141, 6.93, 12.842], [7.136, 1.737, 15.182], [9.157, 2.459, 13.412], [10.312, 8.531, 12.053], [3.354, 3.684, 16.349], [8.581, 7.5, 17.546], [0.427, 6.821, 13.971], [0.388, 2.872, 15.774], [4.165, 9.772, 11.156]]}, "structure_after_r2SCAN": {"cell_angstrom": [10.5, 10.5, 29.0], "elements": "O O Si O O O O O O O Si O O O Si Si O O Si Si O O Si Si O O Si O Si Si O Si Si Si Si Si O Si Si O Si O Si O O O O O Si O O O O O O Si O O O O O O O Si O O Si O O O O O O Hf Hf Hf O O O Hf O O O O O Hf O O O Hf Hf Hf O O O Hf O O O O O Hf O O O O O O O Hf O O O O Hf O Hf O O Hf Hf O O O Hf O O O O O Hf O Hf Hf Hf Hf O Hf O O O Hf O Hf O O Tb O Sc O O Sc O O Tb O O O O O Tb Tb Tb Tb", "tags": "10100010110100101111011010000011100011111111101011110000100000100001011122112221211122111112122221211212212122121111121221112222222111121112222111111111111111111111", "positions_angstrom": [[8.539, 8.818, 10.028], [10.096, 2.97, 6.094], [8.232, 1.248, 16.269], [10.276, 7.886, 8.217], [8.275, 9.634, 7.574], [0.673, 5.413, 7.336], [8.383, 4.842, 10.416], [6.567, 9.819, 5.429], [1.272, 6.23, 9.728], [2.236, 9.416, 11.942], [7.968, 6.648, 6.443], [4.663, 5.143, 13.132], [10.433, 0.871, 7.639], [6.603, 4.826, 8.435], [1.544, 9.159, 16.295], [10.237, 1.318, 6.084], [5.215, 2.633, 13.168], [8.296, 0.346, 12.405], [9.366, 1.467, 12.083], [1.707, 4.992, 10.646], [8.426, 7.992, 5.587], [3.611, 1.441, 10.948], [5.733, 4.012, 12.628], [3.906, 7.888, 7.993], [4.454, 7.379, 11.986], [9.047, 0.356, 5.46], [1.273, 0.52, 8.47], [5.052, 3.951, 6.614], [8.095, 9.594, 5.961], [8.754, 8.41, 8.526], [6.019, 4.112, 11.052], [6.064, 7.438, 11.668], [3.182, 2.428, 9.788], [2.573, 0.771, 5.93], [4.541, 2.48, 7.064], [5.128, 10.182, 6.094], [7.411, 0.553, 19.39], [3.563, 6.296, 12.784], [0.794, 9.715, 11.288], [2.661, 7.975, 16.478], [6.835, 5.095, 10.005], [0.924, 8.915, 14.804], [8.145, 3.16, 14.294], [2.885, 3.999, 10.197], [6.256, 9.038, 11.568], [2.347, 10.496, 7.365], [7.116, 4.294, 13.57], [4.578, 6.407, 7.844], [9.51, 3.717, 10.104], [0.346, 4.16, 10.932], [6.324, 6.586, 10.331], [9.125, 2.25, 10.681], [7.896, 7.128, 8.012], [5.435, 1.147, 6.776], [3.135, 2.264, 6.268], [9.962, 4.317, 7.056], [0.343, 0.684, 12.034], [4.354, 2.448, 8.671], [2.32, 7.533, 7.754], [6.473, 6.124, 6.086], [8.878, 5.3, 6.333], [1.109, 0.936, 5.249], [4.048, 8.611, 9.425], [0.96, 6.769, 8.23], [9.624, 3.639, 8.503], [4.681, 8.892, 6.979], [5.628, 5.337, 7.237], [1.786, 1.912, 9.115], [3.78, 10.468, 5.17], [7.623, 10.243, 16.43], [2.649, 9.73, 18.692], [0.926, 9.987, 9.695], [6.032, 5.988, 21.44], [7.287, 2.486, 23.022], [7.42, 6.29, 14.797], [6.552, 2.351, 19.304], [8.756, 5.991, 21.627], [6.033, 2.487, 21.44], [5.995, 0.738, 23.397], [3.525, 7.718, 18.319], [5.994, 7.743, 23.396], [4.841, 0.626, 19.751], [2.318, 5.788, 17.775], [9.99, 6.003, 17.77], [0.74, 4.239, 23.388], [9.872, 7.739, 21.915], [5.002, 9.346, 17.657], [7.559, 5.846, 16.825], [9.972, 4.225, 19.766], [3.804, 0.745, 17.925], [4.104, 2.252, 14.762], [7.289, 9.485, 23.022], [4.176, 0.183, 13.878], [3.508, 2.49, 21.636], [6.036, 9.484, 21.438], [9.87, 4.239, 21.914], [0.741, 0.738, 23.389], [2.303, 10.582, 16.197], [8.757, 9.488, 21.628], [4.835, 4.453, 19.848], [8.893, 4.113, 15.365], [4.62, 7.742, 21.926], [0.316, 9.014, 17.368], [8.437, 7.737, 23.445], [3.182, 4.239, 23.448], [2.058, 4.22, 19.658], [5.994, 4.241, 23.397], [4.79, 1.131, 16.207], [8.435, 4.239, 23.44], [2.032, 9.488, 23.022], [2.464, 2.206, 18.22], [0.74, 7.739, 23.389], [4.905, 7.749, 19.847], [7.353, 4.319, 19.119], [6.177, 6.022, 19.241], [2.046, 7.55, 19.614], [0.772, 2.629, 19.273], [0.783, 5.983, 21.432], [7.282, 7.79, 18.876], [2.034, 5.987, 23.02], [7.289, 5.989, 23.021], [1.052, 5.315, 14.989], [7.921, 2.334, 17.51], [4.773, 6.049, 17.825], [9.87, 0.74, 21.916], [3.505, 9.491, 21.636], [3.181, 0.74, 23.451], [3.506, 5.99, 21.634], [0.78, 2.487, 21.434], [8.436, 0.738, 23.443], [4.621, 0.74, 21.927], [10.536, 0.731, 19.681], [8.79, 4.359, 17.645], [0.823, 9.347, 19.388], [6.239, 9.495, 19.354], [4.622, 4.241, 21.925], [10.591, 3.323, 17.5], [3.585, 4.099, 18.292], [10.04, 7.784, 19.74], [0.782, 9.484, 21.434], [8.753, 2.488, 21.628], [2.034, 2.488, 23.02], [3.18, 7.739, 23.449], [0.843, 5.913, 19.289], [2.211, 2.232, 14.232], [9.099, 7.246, 14.901], [2.029, 10.62, 13.836], [2.934, 6.962, 14.075], [8.296, 8.96, 11.903], [2.221, 5.733, 12.023], [5.019, 2.582, 18.143], [2.75, 5.816, 15.796], [6.134, 7.616, 15.192], [9.74, 1.359, 15.731], [5.635, 9.712, 15.469], [7.245, 7.024, 12.715], [7.319, 1.967, 14.994], [9.312, 2.661, 13.243], [10.35, 8.567, 11.968], [3.558, 3.92, 16.03], [8.861, 7.795, 17.307], [0.541, 7.08, 13.749], [0.569, 3.143, 15.405], [4.238, 9.882, 11.124]]}, "notes_on_the_results": {"known_limit": "Where our DFT code holds a lanthanide's 4f shell in the core, it uses pslibrary's PAW files with an added f projector. That projector was set by agreement with VASP, so a repeat in VASP isn't wholly independent. "}, "run_times": ["melt and quench of 2 cells with the learned potential PET-MAD, 64 runs (164 atoms): 1,965 to 4,419 s each on 4 vCPUs (AMD EPYC, Intel Xeon).", "r²SCAN relaxation in our DFT code, 128 runs (164 atoms): 109 to 863 s each on 16 vCPUs (AMD EPYC, Intel Xeon).", "HSE06 single point in our DFT code, 4 runs (164 atoms): 542 to 845 s each on 16 vCPUs (AMD EPYC, Intel Xeon)."]}